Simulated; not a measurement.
{"formula": "Pt2AgZn3", "space_group": "P4/mmm", "property": "electric field gradients and quadrupole couplings", "method": {"name": "r²SCAN", "program": "dft", "known_error": "These runs use's own PAW data, which differ from the ground state's."}, "notes": ["The gradients are for atoms at rest. Vzz is the tensor's principal value of largest size. A coupling is the size of eQVzz/h, for the isotope's tabulated quadrupole moment Q (Stone, IAEA, INDC(NDS)-0833, 2021). A site's number counts its element's sites in the structure's order.", "Spin–orbit coupling is left out, which can move the gradients at and beside Pt. In our tests it moved some heavy elements' by next to nothing, and Bi's in Bi₂Se₃ by over half.", "We haven't compared a gradient at Pt with measurement, so the known error doesn't cover it."], "caution": "Some of these results are doubtful; see the notes after them.", "values": {"sites": {"Pt": {"Vzz_1e21_V_per_m2": 16.0, "asymmetry": 0.0, "Vzz_axis": "along c"}, "Ag": {"Vzz_1e21_V_per_m2": 4.08, "asymmetry": 0.0}, "Zn1": {"Vzz_1e21_V_per_m2": -1.66, "asymmetry": 0.0, "isotope": "67Zn", "quadrupole_coupling_size_MHz": 4.89, "highest_NQR_line_MHz": 1.47}, "Zn2": {"Vzz_1e21_V_per_m2": -1.38, "asymmetry": 0.0, "isotope": "67Zn", "quadrupole_coupling_size_MHz": 4.08, "highest_NQR_line_MHz": 1.22}}}, "structure": {"cell": {"a": 2.857, "c": 10.779}, "sites": [["Pt", "2g", 0, 0, 0.338], ["Ag", "1a", 0, 0, 0], ["Zn", "1d", 0.5, 0.5, 0.5], ["Zn", "2h", 0.5, 0.5, 0.1807]], "relaxed_in": "r²SCAN", "starting_structure": "a calculated one from the Alexandria database"}, "ground_state": {"method": "r²SCAN", "program": "dft", "energy_above_hull_meV_per_atom": 36, "magnetic_order": "none"}, "notes_on_the_results": {"notes": ["By Löwdin's projections in the DFT code, Pt's d orbitals hold 9.31 electrons, and dxy + dx²−y² − (dxz + dyz)/2 − dz² is −0.07, with z along the axis of Vzz. These counts move charge from anions to cations, so they compare only between sites with like neighbours, and to about 0.03 electron. A positive imbalance makes Vzz more positive, but uneven p orbitals, which aren't counted, often outweigh it.", "The gradient at Pt is what is left of large parts that cancel.", "At Ag, Zn1 and Zn2, a coarser mesh of k-points may change the gradient by up to a quarter, or by 0.04 × 10²¹ V/m² where it is small."]}, "run_times": {"this_property": ["r²SCAN single point with electric field gradients (6 atoms, 4,410 k-points): 47 s on 4 vCPUs (Intel Xeon).", "r²SCAN single point with electric field gradients on a coarser k-mesh as a check (6 atoms, 2,048 k-points): 12 s on 4 vCPUs (Intel Xeon).", "r²SCAN single point (6 atoms, 972 k-points): 21 s on 4 vCPUs (AMD EPYC).", "Together these used 5.3 vCPU-minutes."]}}